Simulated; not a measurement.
{"formula": "LuNiC2", "space_group": "Amm2", "property": "sound speeds, the Debye temperature, and rough estimates of the thermal conductivity", "method": {"name": "Christoffel's equation for sound, starting from the crystal as relaxed in AM05", "program": "VASP 6.6.1", "run_in": "AM05", "by_quantity": ["Debye temperature, longitudinal speed of sound, transverse speed of sound: AM05, from the elastic constants"], "in_general": "The elastic constants, from strained cells in the ground state's own method, give the speeds and the Debye temperature. Cahill's model gives the conductivity of a glass, and Slack's formula a rough one for the crystal, with no scattering calculated and the anharmonicity guessed from Poisson's ratio. In our test on 51 measured crystals, with r²SCAN's elastic constants, Slack's was typically off by a factor of 2.6, either way. The ground state's own program gives the stresses. Our own scripts fit the elastic constants to them, and apply the published formulas."}, "values": {"longitudinal_sound_speed_of_a_polycrystal_in_km/s": 5.86, "shear_sound_speed_of_a_polycrystal_in_km/s": 3.41, "Debye_mean_of_the_sound_speeds_in_km/s": 3.74, "highest_sound_speed_in_any_direction_in_km/s": 6.91, "lowest_sound_speed_in_any_direction_in_km/s": 3.1, "acoustic_impedance_of_a_polycrystal_in_MRayl": 56.0, "Debye_temperature_from_the_elastic_constants_in_K": 498, "least_lattice_thermal_conductivity_at_300_K_by_Cahill's_model_in_W/(m_K)": 1.19, "lattice_thermal_conductivity_at_300_K_by_Slack's_formula_in_W/(m_K)": null}, "structure": {"cell": {"a": 3.421, "b": 4.456, "c": 5.877}, "sites": [["Lu", "2a", 0, 0, 0], ["Ni", "2b", 0.5, 0, 0.39], ["C", "4e", 0.5, 0.1547, 0.7004]], "relaxed_in": "AM05", "starting_structure": "a calculated one from the Materials Project"}, "notes_on_the_results": {"notes": ["Sound, from the elastic constants by VASP's AM05: in a polycrystal 5.86 km/s lengthwise and 3.41 in shear, from a bulk modulus of 180 GPa, a shear modulus of 111 GPa and a density of 9.55 g/cm³. Its acoustic impedance is 56.0 MRayl.", "The three waves' speeds in km/s are 4.91, 3.22 and 3.10 along a; 6.82, 3.91 and 3.10 along b; 6.26, 3.91 and 3.22 along c. Over all directions they range from 3.10 to 6.91.", "Debye temperature: 498 K, from a mean speed of 3.74 km/s, which is over the single crystal's directions and weights the slowest waves most.", "Cahill's model gives 1.19 W/(m K) at 300 K for the conductivity that its lattice would have as a glass, which is roughly the least that it could have.", "In AM05 it is a metal, whose electrons carry and scatter heat, so Slack's estimate is left out."]}, "run_times": {"this_calculation": ["The learned potential PET-OMat, finite-difference Hessian to precondition DFT's relaxation, 6 runs (4 atoms): 10 to 11 s each on 4 vCPUs (AMD EPYC), summing to 64 s.", "VASP, AM05 relaxation in a fixed cell for the elastic constants, 6 runs (4 atoms, 8,800 k-points): from 30 min (3 steps) to 72 min (4 steps) on 16 vCPUs, summing to 5.7 h.", "Together these used 91 vCPU-hours."]}}